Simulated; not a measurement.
{"material": "amorphous SiO₂/largely crystalline HfO₂ with an oxide layer of 75% Po and 25% In", "family": "dipole layers between amorphous silica and largely crystalline hafnia", "design": {"dopant": "Po", "codopant": "In", "share": 25}, "added_cations_1e14_per_cm2": {"In": 1.81, "Po": 5.44}, "method": "Learned potentials made this structure. NEP89 quenched the two films, and PET-MAD relaxed them, and then, with every mass set to 25 u, melted the middle of the stack at 5000 K, held it at 3200 K for 4.5 ps, cooled it to 1400 K in 9 ps and then to 100 K, and relaxed it. r²SCAN at 500 eV (PAW, Γ point, dipole correction) then relaxed it for up to 12 steps, towards 0.12 eV/Å. Atoms tagged 0 stayed where the potentials put them, and those tagged 2 moved as one body. The undoped stacks' and crystalline oxides' values were calculated beforehand in the DFT code, with the same PAW files. A threshold shift is the vacuum step of a blank, which is the same stack with a layer of HfO₂, less this stack's.", "check_against_measurements": "This method missed its check: for six elements, differences between mean shifts were 0.32 V off, where 0.25 was allowed and predicting no change gives 0.44. That supports a large change's direction, and not its size. The other quantities are unchecked. No measured shift was compared for In. No measured shift was compared for Po.", "limits": "There is no silicon channel, gate metal or fixed charge, and the layer was put at the interface by hand. The potentials have no explicit long-range electrostatics. PET-MAD's energies favour large dipoles more than r²SCAN's do, so it probably exaggerates differences between layers. The slab's free faces can set its gap. The melt's height is fixed by an assumed volume for each oxide, which the added thickness mostly repeats.", "note": "This is one small glass. Its step scatters from glass to glass by 0.6 to 1.2 V, depending on the layer, so only the mean of many is a prediction. A state's shares are as the DFT code divides it among the atoms, and another division would give other shares.", "zero_of_the_shifts": "The blank only adds HfO₂ to HfO₂, which should shift nothing, yet its vacuum step lies 0.26 ± 0.05 V from that of the stack with no layer, for an unknown cause. So the zero of these shifts is unsure by about that much, and those from the blank were mostly more negative than the measured ones.", "threshold_shift_of_all_cells_V": {"mean": -0.716, "standard_error": 0.068, "cells": 125, "mean_from_the_stack_with_no_layer": -0.455}, "r2SCAN": {"vacuum_step_hafnia_less_silica_eV": -0.814, "slab_gap_eV": 3.463, "highest_filled_state_shares": {"Si": 0.0, "O": 0.96, "Hf": 0.04, "Po": 0.0, "In": 0.0}, "lowest_empty_state_shares": {"Si": 0.02, "O": 0.49, "Hf": 0.02, "Po": 0.44, "In": 0.03}, "threshold_shift_V": -1.588, "largest_force_left_eV_per_angstrom": 0.263, "dopants": {"In": {"effective_coordination_number": 4.96, "oxygen_bond_angstrom": 2.144, "share_of_its_oxygens_on_Si": 0.0, "share_of_its_oxygens_on_Hf": 0.8}, "Po": {"effective_coordination_number": 3.46, "oxygen_bond_angstrom": 2.06, "share_of_its_oxygens_on_Si": 0.37, "share_of_its_oxygens_on_Hf": 0.42}}, "Si_O_Si_bridges": 44, "oxygens_on_one_Si": 8, "O_O_bonds": 0}, "structure_from_the_learned_potentials": {"cell_angstrom": [10.5, 10.5, 29.0], "elements": "Si O O O O O Si Si Si O O Si O O O O Si O Si O O Si Si O O O Si O O Si O O Si Si O Si O Si O O Si Si Si O O O O O Si O O O O O O O O O Si O O O Si O Si O Si O O O Si O Hf Hf Hf O O O O O O O O O O O O Hf Hf Hf O O Hf Hf Hf O Hf Hf O Hf Hf O O O O O Hf O O O Hf Hf O Hf O O O Hf O Hf O O O O O O O O Hf O O O O O O Hf Hf Hf O Hf O O O O Po O O O O O O O In Po O O O O Po Po O Po In O Po O O", "tags": "11100010111010010101100000010100011110001100100101010010101101101001010122221122211221111112112221212121112211112111221221111222221221212221112211111111111111111111111", "positions_angstrom": [[9.255, 5.341, 11.292], [8.92, 5.426, 9.708], [4.925, 9.977, 9.853], [1.648, 9.165, 5.421], [3.771, 7.743, 5.043], [7.476, 1.032, 5.684], [10.336, 1.039, 11.362], [8.667, 5.42, 8.097], [5.628, 9.099, 13.202], [0.732, 0.409, 12.53], [6.07, 4.07, 10.474], [5.131, 8.196, 5.83], [1.126, 7.355, 12.634], [7.151, 5.95, 7.977], [3.136, 3.356, 6.986], [4.883, 3.573, 13.005], [9.757, 3.975, 6.075], [7.158, 9.334, 12.62], [4.71, 3.02, 6.958], [2.942, 1.636, 12.995], [1.749, 4.162, 9.285], [0.182, 9.459, 6.037], [2.316, 7.725, 5.739], [6.136, 0.165, 7.706], [9.752, 8.157, 5.7], [8.655, 4.036, 7.263], [6.038, 0.501, 6.146], [2.837, 9.857, 11.428], [9.465, 2.635, 5.269], [1.278, 3.859, 10.817], [4.958, 1.707, 6.02], [1.26, 6.576, 5.32], [10.224, 6.617, 5.884], [4.011, 8.984, 10.716], [9.871, 7.991, 17.043], [5.582, 2.628, 9.995], [9.878, 8.544, 14.16], [5.891, 5.716, 6.988], [1.317, 1.88, 8.288], [0.708, 3.971, 6.792], [6.343, 0.014, 9.303], [3.705, 2.787, 12.184], [0.189, 0.71, 8.446], [9.818, 6.382, 7.456], [9.549, 8.841, 11.532], [0.458, 9.828, 7.613], [9.933, 0.17, 5.321], [6.682, 1.458, 9.972], [9.016, 1.282, 6.037], [0.36, 2.54, 11.053], [6.062, 6.858, 5.814], [0.01, 0.277, 9.953], [9.345, 1.273, 7.658], [4.539, 5.926, 7.88], [3.575, 7.756, 9.717], [2.402, 7.455, 7.349], [9.088, 6.573, 12.35], [9.585, 5.311, 5.146], [2.308, 0.147, 12.759], [2.6, 3.904, 11.749], [4.741, 8.423, 7.401], [6.7, 4.9, 14.298], [10.077, 7.86, 12.729], [5.104, 2.772, 8.502], [8.215, 9.752, 11.446], [5.697, 9.625, 5.324], [1.774, 3.389, 7.857], [0.325, 5.017, 11.367], [5.662, 4.224, 6.388], [4.319, 2.118, 10.867], [3.788, 7.325, 8.156], [7.54, 9.607, 9.959], [4.436, 4.438, 23.517], [7.936, 9.69, 23.535], [6.186, 1.774, 22.42], [7.936, 0.658, 22.143], [4.351, 7.217, 18.341], [1.62, 4.305, 17.893], [6.188, 8.396, 23.905], [4.437, 3.185, 21.932], [7.94, 8.44, 21.95], [9.554, 0.176, 16.208], [5.322, 8.279, 14.538], [6.184, 5.585, 23.95], [6.183, 0.339, 23.956], [9.655, 4.497, 19.344], [6.203, 2.0, 20.307], [0.468, 8.973, 15.858], [4.397, 8.676, 19.784], [6.002, 6.015, 18.584], [6.118, 7.292, 20.293], [4.436, 0.658, 22.135], [7.934, 8.595, 19.777], [0.964, 3.275, 19.676], [4.436, 9.692, 23.532], [0.936, 0.659, 22.136], [0.936, 4.439, 23.523], [8.054, 3.299, 19.835], [4.439, 8.437, 21.949], [9.672, 6.272, 18.09], [7.935, 4.438, 23.521], [4.384, 4.679, 18.329], [2.686, 0.342, 23.953], [7.913, 2.628, 15.159], [6.131, 9.776, 20.105], [2.63, 4.529, 20.231], [2.688, 7.028, 22.43], [9.683, 3.146, 23.896], [0.933, 1.746, 18.291], [2.761, 7.267, 20.359], [2.758, 5.847, 18.756], [0.924, 8.468, 19.878], [9.689, 8.398, 23.906], [6.206, 0.682, 18.604], [7.809, 7.004, 18.423], [1.063, 6.937, 18.525], [7.937, 5.913, 22.137], [9.686, 1.776, 22.424], [3.242, 1.562, 16.157], [9.688, 7.029, 22.431], [2.688, 5.586, 23.95], [7.856, 2.088, 18.275], [7.805, 9.942, 18.291], [9.646, 7.275, 20.273], [2.703, 2.006, 20.192], [2.688, 3.146, 23.888], [0.932, 3.186, 21.939], [9.687, 0.341, 23.957], [2.686, 1.775, 22.419], [7.936, 3.186, 21.935], [6.394, 4.511, 19.855], [9.686, 5.586, 23.951], [0.938, 5.911, 22.136], [9.716, 2.086, 20.316], [0.937, 8.436, 21.949], [2.778, 0.752, 18.328], [0.936, 9.693, 23.531], [6.187, 7.028, 22.429], [6.185, 3.144, 23.89], [4.465, 3.319, 19.835], [9.48, 5.09, 16.518], [9.898, 9.728, 19.699], [4.438, 5.911, 22.132], [2.686, 8.398, 23.903], [7.872, 0.606, 15.103], [6.245, 0.622, 16.332], [1.843, 9.906, 17.026], [8.776, 0.783, 11.775], [4.866, 8.351, 11.944], [8.219, 4.274, 11.996], [1.186, 4.843, 14.476], [0.201, 2.651, 15.386], [9.555, 0.75, 18.308], [9.528, 4.136, 14.785], [2.406, 9.829, 14.158], [4.515, 1.988, 18.366], [5.093, 0.112, 13.64], [4.516, 9.992, 18.138], [5.587, 3.841, 15.694], [2.415, 6.376, 14.023], [2.538, 9.757, 19.752], [6.282, 5.035, 12.295], [2.047, 3.357, 16.039], [3.683, 4.684, 15.453], [4.066, 10.146, 15.512], [6.556, 5.112, 16.868], [1.852, 7.441, 15.576]]}, "structure_after_r2SCAN": {"cell_angstrom": [10.5, 10.5, 29.0], "elements": "Si O O O O O Si Si Si O O Si O O O O Si O Si O O Si Si O O O Si O O Si O O Si Si O Si O Si O O Si Si Si O O O O O Si O O O O O O O O O Si O O O Si O Si O Si O O O Si O Hf Hf Hf O O O O O O O O O O O O Hf Hf Hf O O Hf Hf Hf O Hf Hf O Hf Hf O O O O O Hf O O O Hf Hf O Hf O O O Hf O Hf O O O O O O O O Hf O O O O O O Hf Hf Hf O Hf O O O O Po O O O O O O O In Po O O O O Po Po O Po In O Po O O", "tags": "11100010111010010101100000010100011110001100100101010010101101101001010122221122211221111112112221212121112211112111221221111222221221212221112211111111111111111111111", "positions_angstrom": [[9.276, 5.259, 11.277], [8.937, 5.398, 9.698], [5.028, 9.902, 9.895], [1.648, 9.165, 5.421], [3.771, 7.743, 5.043], [7.476, 1.032, 5.684], [10.421, 0.951, 11.372], [8.667, 5.42, 8.097], [5.79, 8.814, 13.128], [0.831, 0.31, 12.519], [6.072, 4.022, 10.591], [5.131, 8.196, 5.83], [1.216, 7.21, 12.513], [7.151, 5.95, 7.977], [3.136, 3.356, 6.986], [4.818, 3.512, 12.994], [9.757, 3.975, 6.075], [7.267, 9.204, 12.505], [4.71, 3.02, 6.958], [3.04, 1.519, 13.035], [1.767, 4.142, 9.29], [0.182, 9.459, 6.037], [2.316, 7.725, 5.739], [6.136, 0.165, 7.706], [9.752, 8.157, 5.7], [8.655, 4.036, 7.263], [6.038, 0.501, 6.146], [2.954, 9.741, 11.508], [9.465, 2.635, 5.269], [1.286, 3.787, 10.807], [4.958, 1.707, 6.02], [1.26, 6.576, 5.32], [10.224, 6.617, 5.884], [4.101, 8.896, 10.733], [10.425, 7.334, 16.772], [5.584, 2.617, 10.003], [10.081, 8.419, 14.11], [5.891, 5.716, 6.988], [1.317, 1.88, 8.288], [0.708, 3.971, 6.792], [6.397, -0.001, 9.297], [3.712, 2.693, 12.174], [0.189, 0.71, 8.446], [9.818, 6.382, 7.456], [9.655, 8.746, 11.468], [0.458, 9.828, 7.613], [9.933, 0.17, 5.321], [6.694, 1.446, 9.972], [9.016, 1.282, 6.037], [0.388, 2.466, 11.064], [6.062, 6.858, 5.814], [0.072, 0.228, 9.942], [9.345, 1.273, 7.658], [4.539, 5.926, 7.88], [3.566, 7.742, 9.705], [2.402, 7.455, 7.349], [9.118, 6.501, 12.325], [9.585, 5.311, 5.146], [2.403, 0.035, 12.824], [2.582, 3.8, 11.762], [4.741, 8.423, 7.401], [6.996, 3.983, 14.239], [10.167, 7.743, 12.661], [5.104, 2.772, 8.502], [8.324, 9.666, 11.366], [5.697, 9.625, 5.324], [1.774, 3.389, 7.857], [0.352, 4.953, 11.35], [5.662, 4.224, 6.388], [4.302, 2.058, 10.825], [3.788, 7.325, 8.156], [7.656, 9.613, 9.87], [5.028, 3.939, 23.438], [8.528, 9.191, 23.456], [6.778, 1.274, 22.341], [8.528, 0.159, 22.064], [4.926, 6.758, 18.259], [2.086, 3.924, 17.838], [6.78, 7.897, 23.825], [5.029, 2.686, 21.853], [8.532, 7.94, 21.871], [10.091, -0.261, 16.214], [5.69, 7.843, 14.372], [6.776, 5.086, 23.871], [6.775, -0.16, 23.877], [10.246, 4.015, 19.36], [6.78, 1.523, 20.222], [0.904, 8.611, 15.762], [4.966, 8.204, 19.723], [6.601, 5.604, 18.486], [6.706, 6.82, 20.203], [5.028, 0.158, 22.056], [8.528, 8.108, 19.707], [1.522, 2.835, 19.634], [5.028, 9.193, 23.453], [1.528, 0.16, 22.057], [1.528, 3.94, 23.443], [8.624, 2.815, 19.776], [5.03, 7.938, 21.87], [10.284, 5.758, 18.029], [8.527, 3.938, 23.442], [4.981, 4.185, 18.174], [3.278, -0.157, 23.874], [8.465, 2.013, 15.177], [6.691, 9.295, 20.012], [3.25, 4.051, 20.112], [3.28, 6.528, 22.35], [10.275, 2.647, 23.816], [1.516, 1.35, 18.204], [3.344, 6.774, 20.267], [3.34, 5.396, 18.655], [1.52, 7.984, 19.814], [10.281, 7.899, 23.827], [6.767, 0.184, 18.506], [8.431, 6.519, 18.364], [1.667, 6.515, 18.399], [8.529, 5.414, 22.058], [10.277, 1.277, 22.345], [3.704, 1.082, 16.17], [10.28, 6.53, 22.351], [3.28, 5.087, 23.871], [8.405, 1.628, 18.197], [8.389, 9.454, 18.23], [10.257, 6.783, 20.174], [3.29, 1.526, 20.116], [3.279, 2.647, 23.809], [1.524, 2.686, 21.859], [10.279, -0.158, 23.878], [3.278, 1.276, 22.34], [8.528, 2.687, 21.856], [6.983, 4.032, 19.681], [10.278, 5.087, 23.871], [1.53, 5.411, 22.057], [10.301, 1.578, 20.223], [1.529, 7.937, 21.869], [3.329, 0.309, 18.345], [1.528, 9.194, 23.452], [6.779, 6.529, 22.35], [6.777, 2.645, 23.81], [5.068, 2.85, 19.763], [9.854, 4.378, 16.628], [10.494, 9.223, 19.579], [5.03, 5.412, 22.052], [3.278, 7.899, 23.823], [8.372, 0.026, 15.13], [6.747, 0.075, 16.299], [2.307, 9.432, 17.018], [8.868, 0.677, 11.785], [4.974, 8.126, 11.863], [8.324, 4.138, 11.959], [1.372, 4.698, 14.471], [0.736, 2.218, 15.189], [10.131, 0.321, 18.288], [9.866, 3.6, 14.822], [2.464, 9.712, 14.22], [5.088, 1.535, 18.286], [5.13, -0.257, 13.627], [5.022, 9.528, 18.067], [5.887, 3.438, 15.954], [2.512, 6.089, 13.697], [3.111, 9.291, 19.728], [6.412, 4.782, 12.499], [2.454, 2.915, 16.023], [4.062, 4.203, 15.52], [4.24, 9.679, 15.503], [6.946, 4.979, 16.602], [2.421, 7.252, 15.264]]}, "run_times": ["melt and quench of 2 cells with the learned potential PET-MAD, 64 runs (167 atoms): 2,156 to 4,934 s each on 4 vCPUs (AMD EPYC, Intel Xeon).", "r²SCAN relaxation, 125 runs (167 atoms): 555 to 2,486 s each on 16 vCPUs (AMD EPYC, Intel Xeon).", "HSE06 single point, 4 runs (167 atoms): 668 to 1,699 s each on 16 vCPUs (AMD EPYC, Intel Xeon)."]}